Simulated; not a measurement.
{"formula": "HfO2", "space_group": "Pca2_1", "property": "point defect", "of": {"defect": "W on Hf's site"}, "method": {"name": "DD-RSH-CAM supercell at one k-point, with the atoms relaxed from where r²SCAN left them after a search in PBEsol, and corrected for its size, with r²SCAN's changes of energy in a larger supercell of 192 atoms", "program": "VASP 6.6.1, with our DFT code for the band gap and the permittivities, and pydefect 0.10.1 for the correction", "known_error": "Only four levels of V to Ni in semiconductors were checked, which were 0.5 eV from measured ones on average and up to 1.2; those tests had no larger supercell, no relaxation in the hybrid and no 4d or 5d guest. This method failed a later check on impurities of many sorts, though it would have passed without the cases in Ge. It missed 6 of 24 measured levels, and we allowed at most a fifth. With each missed one put at a band edge, it was off by 19% of the gap on average, and a guess of mid-gap by 28%. That leaves out 82 more, which it hadn't settled or hadn't been run for. Of the 17 in hosts other than Ge it missed 3, and was off by 14%, against that guess's 25%."}, "notes": ["Charges from +2 to −4 were calculated, in a supercell of 96 atoms whose images lie 10.5 Å apart. There, at one mean-value k-point, away from Γ, VASP relaxed 65 defect structures with PBEsol, and then, with r²SCAN, the best at each charge that the defect held. A relaxation stops, often at its first step in the second functional, once it is predicted to gain under 4 meV more in the first or 8 meV in the second, and that gain is counted. One that runs out of steps may have up to 50 meV left. The size correction (after Kumagai and Oba) uses a static permittivity of 19 to 24 by axis.", "Where W has a partly filled d or f shell, its levels are less sure, since its starting structures and spins come from semilocal functionals, and a hybrid too can misplace such a shell.", "Each charge's spin was chosen at a k-point that splits degenerate levels, and in PBEsol unless another came close there, so a higher one may be the true one. Only the nearest neighbours are listed, so longer bonds may be left out.", "Spin–orbit coupling is left out, though it is strong in the 5d shell of W, so any level or spin that involves that shell is less sure.", "The remaining notes are on the crystal's structure and ground state.", "The gap in r²SCAN is typically 20 to 30% too narrow, by our tests."], "structure": {"cell": {"a": 5.247, "b": 5.031, "c": 5.06}, "sites": [["Hf", "4a", 0.0325, 0.233, 0], ["O", "4a", 0.133, 0.43, 0.3602], ["O", "4a", 0.2321, 0.9611, 0.7499]], "relaxed_in": "r²SCAN", "starting_structure": "a calculated one from the Materials Project"}, "values": {"host_band_gap_eV": 7.19, "stable_charges": [2, 1, 0, -1, -4], "further_charges_may_be_stable": true, "transition_levels": [{"charges": "+2/+1", "above_valence_band_eV": 3.29, "below_conduction_band_eV": 3.9}, {"charges": "+1/0", "above_valence_band_eV": 3.63, "below_conduction_band_eV": 3.56}, {"charges": "0/-1", "above_valence_band_eV": 5.01, "below_conduction_band_eV": 2.17}, {"charges": "-1/-4", "above_valence_band_eV": 6.01, "below_conduction_band_eV": 1.18}], "capture_of_a_carrier": {"charge_before": 0, "captures": "hole", "zero_phonon_line_eV": 3.63, "relaxation_energy_eV": 1.02, "mean_phonon_energy_meV": 76, "huang_rhys_factor": 13.4, "classical_barrier_to_nonradiative_capture_eV": 1.67, "emission_peak_if_radiative_eV": 2.61, "emission_width_at_300_K_eV": 0.69}}, "ground_state": {"method": "r²SCAN", "program": "our DFT code", "energy_above_hull_meV_per_atom": 20, "magnetic_order": "none"}, "notes_on_the_results": {"notes": ["VASP then relaxed the perfect cell and seven of the defect's structures in DD-RSH-CAM, on the same lattice. The perfect cell's atoms moved by up to 0.05 Å, which gained 0.15 eV, and the defect's structures were given the same moves beforehand. The valence-band top is the perfect cell's highest level, moved by r²SCAN's step from its k-point to the true top. The gap of 7.19 eV is DD-RSH-CAM's by our DFT code on r²SCAN's structure, plus the 0.07 eV by which relaxing widened it at the cell's k-point. These values leave out spin–orbit coupling, which narrows the ground state's gap by 0.05 eV. DD-RSH-CAM's share of exact exchange falls from 100% at short range to 21% at long range, which is the inverse of the crystal's electronic permittivity, and is half way between at 0.3 Å. Where a band edge is made of d levels whose shell isn't full, DD-RSH-CAM's gap can be far too wide: by 1 to 3 eV in the monoxides from MnO to NiO (Liu et al., 2020, J. Phys.: Condens. Matter 32, 015502). In our tests it is 0.7 eV too wide in TiO₂, whose shell is empty, and in LiCoO₂, whose cobalt has no moment, it is 6.5 eV where HSE06 gives 4.2.", "With r²SCAN, VASP also relaxed the states that are stable or nearly so in a larger supercell, of 192 atoms whose images lie 14.3 Å apart, and corrected them likewise. That changed their energies by +0.03 eV at +2, −0.01 eV at +1, 0.00 eV at 0, 0.00 eV at −1, +0.04 eV at −2, +0.08 eV at −3 and −0.08 eV at −4. DD-RSH-CAM wasn't run in that cell, and its energies at those charges are given the same changes. A still larger cell might move a level by up to as much again, either way.", "As the Fermi level rises through the gap, the defect's charge goes from +2 to +1, then 0, then −1, then −4. (+2/+1) lies 3.29 eV above the valence-band top and 3.90 eV below the conduction-band bottom. (+1/0) lies 3.63 eV above the valence-band top and 3.56 eV below the conduction-band bottom. (0/−1) lies 5.01 eV above the valence-band top and 2.17 eV below the conduction-band bottom. (−1/−4) lies 6.01 eV above the valence-band top and 1.18 eV below the conduction-band bottom. It takes more than one electron at once, but there the charge −2 lies 0.02 eV higher and −3 lies 0.00 eV higher, so near that a negative U isn't shown.", "Counting from the valence-band top, the study from r²SCAN's energies, in HSE06's gap of 6.1 eV, has (+2/+1) at 2.96 eV; (+1/0) at 3.29 eV; (0/−1) at 4.65 eV; (−1/−2) at 4.99 eV; (−2/−3) at 5.04 eV; (−3/−4) at 5.24 eV. That puts (+2/+1) 3.13 eV, (+1/0) 2.79 eV, (0/−1) 1.44 eV, (−1/−2) 1.09 eV, (−2/−3) 1.04 eV and (−3/−4) 0.85 eV below HSE06's conduction-band bottom.", "At a charge of +2, it has 7 O at 1.81 to 2.23 Å, where Hf had 7 O at 2.03 to 2.29 Å. At a charge of +1, with one unpaired electron and 90% of the atoms' spin on one W, it has 7 O at 1.93 to 2.24 Å, where Hf had 7 O at 2.03 to 2.29 Å. At a charge of 0, with two unpaired electrons and 93% of the atoms' spin on one W, it has 7 O at 2.04 to 2.30 Å, where Hf had 7 O at 2.03 to 2.29 Å. At a charge of −1, with three unpaired electrons and 92% of the atoms' spin on one W, it has 6 O at 2.08 to 2.20 Å, where Hf had 7 O at 2.03 to 2.29 Å (of which 1 O is now 2.86 Å away), and lies 0.3 Å off the site. At a charge of −4, it has 5 O at 2.03 to 2.42 Å, where Hf had 7 O at 2.03 to 2.29 Å (of which 2 O are now 2.82 to 3.28 Å away), and lies 0.7 Å off the site, and one O atom has moved 0.8 Å away from the defect's site.", "The defect's own relaxation in DD-RSH-CAM gained 0.06 eV at +2, 0.02 eV at +1, 0.01 eV at 0, 0.03 eV at −1, 0.06 eV at −2, 0.08 eV at −3 and 0.11 eV at −4.", "At a charge of 0 the defect can capture a hole from the valence-band top, which frees 3.63 eV. The atoms then move, by 1.9 amu^½ Å in mass-weighted distance, and give 1.02 eV to phonons, so the emission peaks at 2.61 eV. Of that relaxation, 0.33 eV is the correction for the cell's size, mostly for the ions' polarisation beyond it. The motion and its forces are only those within the cell. By the forces that set off that motion, the phonons' mean energy is 76 meV, and so the Huang–Rhys factor is 13. That makes the band 0.66 eV wide at half its height in the cold, and 0.69 eV at 300 K. The two states' parabolas cross 1.7 eV up, which is the classical barrier to capture without light. Any error in DD-RSH-CAM's gap passes into these energies. Stiff modes rule the phonons' mean energy, so the Huang–Rhys factor is a lower bound. This isn't the light of a transition within W's own d or f shells, which wasn't calculated. This hybrid's light wasn't checked against measurement.", "The functionals r²SCAN, HSE06 and DD-RSH-CAM agree that this defect can turn positive (a donor level) or negative (an acceptor level), but not on its charges: in r²SCAN it is stable at a charge of +2, +1, 0, −1, −2, −3 and −4; in HSE06 at +2, +1, 0, −1, −3 and −4; in DD-RSH-CAM at +2, +1, 0, −1 and −4. A level counts here however deep it is, and needn't dope the crystal. Further charges may be stable in HSE06 and DD-RSH-CAM. Of the levels that can be compared, (0/−1) differs most: r²SCAN, HSE06 and DD-RSH-CAM put it 76%, 76% and 70% of the way up their gaps, and differ by 6% of the gap. These results aren't independent: each hybrid starts from r²SCAN's structures and spins and tries no other charge, and r²SCAN takes HSE06's band edges.", "Across a series of dopants on Hf's site in this crystal, r²SCAN, HSE06 and DD-RSH-CAM mostly agree on the trend of the levels that all three give as values. Among 10 dopants, 29 pairs of those levels have the same charges and lie at least 5% of the gap apart in some functional, and all three put 26 of these pairs in the same order. That leaves out any level that one of them doesn't settle, on which they may agree less. On whether a dopant can turn positive, negative, both or neither anywhere in the gap, they agree for 10 of the 10 whose stable charges all three give.", "The remaining notes are on the crystal's structure and ground state.", "The crystal lies 20 meV per atom above another structure of this formula, a measured one (COD 1528988) in space group P2_1/c."]}, "run_times": {"this_property": ["Our DFT code, r²SCAN DFPT permittivity and Born charges with their ground state (12 atoms, 96 k-points, further k-points of its own for the field's response): 10 s on 16 vCPUs (AMD EPYC).", "Our DFT code, RPA@r²SCAN dielectric matrix at one q-point with its ground state (12 atoms, 4 k-points, 1,199 empty bands, 150 eV screening cutoff): 20 s on 16 vCPUs (AMD EPYC).", "Our DFT code, DD-RSH-CAM single point (12 atoms, 36 k-points): 30 s on 16 vCPUs (AMD EPYC).", "Our DFT code, DD-RSH-CAM's screened stand-in single point with band energies (12 atoms, 36 k-points, bands at 10 k-points): 87 s on 16 vCPUs (AMD EPYC).", "Our DFT code, r²SCAN single point (12 atoms, 96 k-points): 13 s on 4 vCPUs (AMD EPYC).", "Our DFT code, HSE06 single point with band energies (12 atoms, 36 k-points, bands at 10 k-points): 60 s on 16 vCPUs (AMD EPYC).", "Our DFT code, r²SCAN single point with band energies (12 atoms, 128 k-points, bands at 4 k-points): 17 s on 4 vCPUs (AMD EPYC).", "Our DFT code, r²SCAN DFPT Γ-point phonons, permittivity and Born charges with their ground state (12 atoms, 96 k-points, further k-points of its own for the field's response): 32 s on 16 vCPUs (AMD EPYC).", "pydefect, finite-size charge corrections, 69 runs: 2 to 3 s each on 4 vCPUs, summing to 2.8 min.", "Its runs, timed or not, include those on the perfect crystal, and the semilocal search for the defect's structures."]}}